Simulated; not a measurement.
{"formula": "C12H10Li2N4O10", "space_group": "P2_1/m", "property": "relaxed structure and formation energy", "method": {"name": "r²SCAN+rVV10", "program": "dft", "known_error": "On molecular and organic crystals with hydrogen in our tests, none with a Hubbard U, it put 14 formation energies 0.1 eV per atom below their measured enthalpies, and made volumes 5% too small, on average. Its competing phases and elements may have used any of our builds. Put on one zero, their energies agreed within 0.13 meV per atom in nine of ten, but about one magnetic run in fifty ended in another state."}, "notes": ["The hull is built from a list of measured and predicted phases of these elements, in the same method. Most of those were relaxed by a learned potential and then loosely by DFT, which in a few left the potential's cell as it was.", "The formation energy leaves out zero-point energy, which matters with so much hydrogen.", "An organic compound can lie far above the hull and still keep, since its bonds change only over high barriers.", "The groups are judged by their atoms' distances, and leave out bonds to metals.", "A label such as C1 counts that element's sites, in the structure's order.", "The formation energy is relative to bcc Li, graphite, O₂ molecules, N₂ molecules and H₂ molecules.", "Our list of phases has no other structure of this formula, so none was compared.", "The gap in r²SCAN+rVV10 is typically 20 to 30% too narrow, by our tests."], "structure": {"cell": {"a": 3.428, "b": 12.061, "c": 8.392, "beta": 100.73}, "sites": [["Li", "2e", 0.1343, 0.25, -0.0014], ["C", "4f", 0.1984, 0.0529, 0.7869], ["C", "4f", 0.2587, 0.1552, 0.6918], ["C", "4f", 0.3526, 0.1554, 0.5372], ["O", "2e", 0.6948, 0.25, 0.1205], ["O", "4f", 0.0921, 0.0762, 0.9231], ["O", "4f", 0.2468, 0.5398, 0.7325], ["N", "2e", 0.2122, 0.25, 0.766], ["N", "2e", 0.3996, 0.25, 0.4606], ["H", "2a", 0, 0, 0], ["H", "4f", 0.2774, 0.6845, 0.8095], ["H", "4f", 0.3901, 0.0796, 0.4728]], "relaxed_in": "r²SCAN+rVV10", "before_relaxation": {"source": "a measured one from the Crystallography Open Database", "space_group": "P2_1/m", "cell": {"a": 3.535, "b": 12.519, "c": 8.358, "beta": 97.86}, "sites": [["Li", "2e", 0.1098, 0.25, 0.0132], ["C", "4f", 0.1932, 0.0582, 0.7856], ["C", "4f", 0.2575, 0.1587, 0.6938], ["C", "4f", 0.3591, 0.1589, 0.5382], ["O", "2e", 0.6696, 0.25, 0.1306], ["O", "4f", 0.0821, 0.0785, 0.9238], ["O", "4f", 0.2413, 0.5295, 0.7292], ["N", "2e", 0.2099, 0.25, 0.7695], ["N", "2e", 0.4117, 0.25, 0.4615], ["H", "2a", 0, 0, 0], ["H", "4f", 0.366, 0.6976, 0.814], ["H", "4f", 0.3908, 0.0942, 0.487]]}}, "values": {"formation_energy_eV_per_atom": -0.713, "energy_above_hull_meV_per_atom": 178, "cohesive_energy_eV_per_atom": 5.1, "band_gap_eV": 2.74, "gap_is_direct": false, "least_direct_gap_eV": 2.78, "density_g_per_cm3": 1.87, "volume_Å3_per_atom": 8.97, "magnetic_order": "none", "covalent_groups_of_non_metals_per_formula_unit": {"C6H2N2O4": 1, "C6H4N2O4": 1, "H2O": 2}, "dimensions_of_bonding": 2, "is_polar": false, "nearest_neighbours_Å": {"O–H": 0.98, "C–H": 1.08, "C–O": 1.23, "C–N": 1.32, "Li–O": 1.97}, "neighbours": {"Li": "4 O (1 at 1.97, 1 at 2.00 and 2 at 2.19 Å) and 1 N at 2.02 Å", "C1": "2 O at 1.23 and 1.29 Å (127° apart) and 1 C at 1.50 Å", "C2": "1 N at 1.32 Å and 2 C at 1.39 and 1.50 Å", "C3": "1 H at 1.08 Å, 1 N at 1.33 Å and 1 C at 1.39 Å (N–C–C 121°)", "O1": "2 H at 0.98 Å (108° apart) and 2 Li at 1.97 and 2.00 Å (Li–O–Li 119°)", "O2": "1 H at 1.20 Å, 1 C at 1.29 Å and 1 Li at 2.19 Å", "O3": "1 C at 1.23 Å", "N1": "2 C at 1.32 Å (119° apart) and 1 Li at 2.02 Å", "N2": "2 C at 1.33 Å (118° apart)", "H1": "2 O at 1.20 Å (180° apart)", "H2": "1 O at 0.98 Å, facing 1 O at 1.86 Å (O–H···O 164°)", "H3": "1 C at 1.08 Å"}, "shortest_distances_of_other_pairs_Å": {"Li–Li": 3.43}, "lowest_mixture_of_other_formulas": [{"formula": "NH4HCO3", "space_group": "Pccn", "share_of_atoms": 0.395, "formation_energy_eV_per_atom": -0.965, "structure_is_from": "the Materials Project"}, {"formula": "C3H3O3N3", "space_group": "C2/c", "share_of_atoms": 0.263, "formation_energy_eV_per_atom": -0.711, "structure_is_from": "the Materials Project"}, {"formula": "C", "share_of_atoms": 0.184}, {"formula": "Li2CO3", "space_group": "C2/c", "share_of_atoms": 0.158, "formation_energy_eV_per_atom": -2.05, "structure_is_from": "the Materials Project"}], "energy_above_that_mixture_meV_per_atom": 178}, "measured": ["Measured at an unlisted temperature: a = 3.535 Å, b = 12.519 Å, c = 8.358 Å and β = 97.86° (Starosta and Leciejewicz, Acta Crystallographica E, 2011; COD 2232823). The relaxed volume is 7.0% smaller. In the measured cell, the relaxed fractional coordinates put every atom but H within 0.16 Å of its measured place, and every H within 0.36 Å. A measured place of H is often rough, above all where it was found with X-rays, which hardly see H and put it too near the atom that it is bonded to.", "Measured: volume 9.64 Å³/atom (293 K, diffraction)."], "notes_on_the_results": {"notes": ["DFT reaches this structure both by itself and after a learned potential has taken the relaxation's first steps. No distortion of lower symmetry was looked for, except any that an order of spins or orbitals brings, so the crystal may be unstable against one.", "Its volume ends 7% smaller than in the measured structure from which it began. The calculation leaves out thermal and zero-point expansion.", "Through its 4 O and 1 N, Li shares corners with 2 Li (Li–O–Li 119°). That count leaves out C.", "The strongest bonds, judged by their lengths, form layers, and the shortest contact between those is H–H at 2.08 Å. Between atoms other than H it is C–O at 3.09 Å.", "The relaxed crystal is itself among the listed phases, and the Materials Project or the COD lists a sample in its space group.", "No moments survive from a start with parallel spins.", "The band gap is indirect, from the zone-boundary point k = (0, 0, 0.5) to the zone-boundary point k = (0.5, 0, 0). The least direct gap lies at the zone-boundary point k = (0.5, 0, 0). Here k is in the reciprocal axes of the conventional cell."]}, "run_times": {"relaxation_and_ground_state": ["The learned potential PET-MAD, first guess at the structure, which DFT may not use (38 atoms): 15 s on 4 vCPUs (Intel Xeon).", "r²SCAN+rVV10 single point, 2 runs (38 atoms, 24 k-points, spin-polarised): 10 to 12 s each on 16 vCPUs (AMD EPYC).", "r²SCAN+rVV10 relaxation, 4 runs (38 atoms): from 15 s (24 k-points, 10 steps) to 17 s (20 k-points, 8 steps) on 16 vCPUs (AMD EPYC), summing to 65 s.", "r²SCAN+rVV10 single point with band energies, 2 runs (38 atoms, 28 k-points): 10 s (bands at 30 k-points) and 15 s (bands at 99 k-points) on 16 vCPUs (AMD EPYC).", "Together these used 31 vCPU-minutes."]}}